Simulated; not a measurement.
{"formula": "Nb2CAs", "space_group": "P6_3/mmc", "property": "the phonon spectrum, its stability, and the vibrational entropy and zero-point energy", "method": {"name": "harmonic phonons, starting from the crystal as relaxed in r²SCAN", "program": "dft", "settings": {"functional": "PBEsol"}, "run_in": "PBEsol", "as_run": ["The crystal was first relaxed again in that method, from 14.37 to 14.03 Å³ per atom."], "by_quantity": ["standard entropy: PBEsol, harmonic, at 298 K, on the crystal relaxed again in that", "heat capacity: PBEsol, harmonic, at constant volume, at 298 K, on the crystal relaxed again in that", "highest phonon at Γ without LO–TO splitting: PBEsol, harmonic, on the crystal relaxed again in that"], "in_general": "Force constants come from frozen waves, after relaxing the crystal again if the functional is another, and the LO–TO splitting from Born charges. Anharmonicity is left out, so a structure that heat keeps stable can have imaginary modes. Soft modes depend strongly on the cell, and therefore on the functional. Nine in ten simple crystals' entropies lie within 6% of measured ones (76 tests; CRC Handbook; Robie and Hemingway, 1995). The DFT code gives the forces and Born charges. Our own scripts find the force constants and frequencies at the calculated wavevectors. phonopy interpolates between them, and the scripts sum over its modes."}, "notes": ["Dispersion: every mode's frequency in cm⁻¹ along three lines from Γ, in the reciprocal axes of the conventional cell, up to the wave that doubles the primitive cell. A point with * is interpolated. On a superlattice under 10 Å across, a low mode with * can be off by half or more, as one was in HfVGe."], "values": {"has_no_imaginary_phonon_by_PBEsol": true, "lowest_optical_phonon_at_Γ_(negative_if_imaginary)_by_PBEsol_in_cm⁻¹": 115, "highest_phonon_at_Γ_without_the_LO_shift_by_PBEsol_in_cm⁻¹": 627, "lowest_phonon_among_the_waves_that_double_the_cell_(negative_if_imaginary)_by_PBEsol_in_cm⁻¹": 66, "most_imaginary_phonon_(negative_or_0_if_there_is_none)_by_PBEsol_in_cm⁻¹": 0, "top_of_the_phonon_spectrum_by_PBEsol_in_cm⁻¹": 627, "mean_phonon_frequency_by_PBEsol_in_cm⁻¹": 295, "ratio_of_the_lowest_phonon_gap's_upper_edge_to_its_lower_(1_if_there_is_no_gap)_by_PBEsol": 1.79, "zero-point_energy_by_PBEsol_in_meV_per_atom": 54.9, "vibrational_entropy_at_298_K_by_PBEsol_in_J/(K·mol_of_atoms)": 22.6, "harmonic_heat_capacity_at_298_K_by_PBEsol_in_J/(K·mol_of_atoms)": 20.6}, "structure": {"cell": {"a": 3.344, "c": 11.877}, "sites": [["Nb", "4f", "1/3", "2/3", 0.5944], ["C", "2a", 0, 0, 0], ["As", "2c", "1/3", "2/3", 0.25]], "relaxed_in": "r²SCAN", "starting_structure": "a calculated one from the Materials Project"}, "notes_on_the_results": {"notes": ["Harmonic phonons with PBEsol, by frozen waves at 4 distinct wavevectors, interpolated by phonopy from a superlattice that is at least 6 Å across. The crystal was first relaxed again in that method, from 14.37 to 14.03 Å³ per atom. The electrons are smeared by 0.15 eV, which weakens any anomaly that comes from the Fermi surface.", "Structure in PBEsol: {\"group\": \"P6_3/mmc\", \"cell\": {\"a\": 3.298, \"c\": 11.911}, \"sites\": [[\"Nb\", \"4f\", \"1/3\", \"2/3\", 0.5944], [\"C\", \"2a\", 0, 0, 0], [\"As\", \"2c\", \"1/3\", \"2/3\", 0.25]]} Neighbours: Nb has 3 C at 2.21 Å, 3 As at 2.66 Å and 9 Nb (3 at 2.95 and 6 at 3.30 Å) [NbC₃As₃ octahedron, angles 77 to 96°]. C has 6 Nb at 2.21 Å. As has 6 Nb at 2.66 Å.", "Stability: no mode is imaginary at the wavevectors that were calculated, and the interpolation finds none between them, though it can miss a weak instability to a uniform strain.", "At Γ the optical modes are at 115 (×2), 135 (×2), 152, 192, 202 (×2), 203 (×2), 236 (×2), 261, 281, 295, 547, 550, 618 (×2) and 627 (×2) cm⁻¹. No mode elsewhere is higher.", "On the zone's boundary, where a wave doubles the cell, the lowest mode at each point is 66 cm⁻¹ at A, 143 cm⁻¹ at M and 145 cm⁻¹ at L. The softest has 70% of its kinetic energy on Nb and 26% on As, and moves the atoms mostly perpendicular to c.", "Branches, with each element's share of their kinetic energy: 18 from 0 to 295 cm⁻¹ (65% Nb, 33% As); 2 from 527 to 550 cm⁻¹ (97% C); 4 from 612 to 627 cm⁻¹ (96% C). The widest gap between them spans 232 cm⁻¹. The lowest gap runs from 295 to 527 cm⁻¹, and the frequency of its upper edge is 1.79 times that of its lower edge.", "The mean frequency is 295 cm⁻¹. By element it is 202 for Nb, 573 for C and 203 for As. At 298 K the root-mean-square displacement along one axis, averaged over all directions, is 0.054 Å for Nb, 0.063 Å for C and 0.057 Å for As. On a superlattice under 10 Å across they may be off by 5% or more, since it has few of the long waves on which they rest.", "The zero-point energy is 54.9 meV per atom, and the vibrational free energy, with it, is 23 meV per atom at 298 K, −74 at 600 K and −260 at 1000 K. At 298 K the entropy is 22.6 and the heat capacity at constant volume 20.6 J/(K·mol of atoms), which is 83% of 3R. These leave out anharmonicity, thermal expansion and the electrons' part.", "Along (ζ, 0, 0), ζ = 0: 0 (×3), 115 (×2), 135 (×2), 152, 192, 202 (×2), 203 (×2), 236 (×2), 261, 281, 295, 548, 550, 618 (×2), 627 (×2); ζ = 1/8*: 53, 67, 81, 117, 120, 122, 139, 183, 199, 201, 202, 203, 205, 235, 236, 262, 280, 289, 544, 547, 617, 617, 625, 626; ζ = 1/4*: 99, 118, 124, 138, 141, 147, 149, 192, 193, 201, 210, 218, 223, 231, 235, 262, 274, 278, 538, 539, 614, 616, 622, 624; ζ = 3/8*: 131, 139, 152, 155, 161, 165, 179, 192, 195, 203, 212, 221, 233, 234, 248, 253, 264, 274, 531, 532, 613, 616, 619, 622; ζ = 1/2: 143, 152, 159, 161, 164, 170, 177, 198, 205, 209, 211, 226, 231, 231, 239, 262, 265, 266, 529, 529, 612, 615, 619, 622.", "Along (ζ, ζ, 0), ζ = 0: as above; ζ = 1/6*: 109, 124, 137, 146, 148, 155, 166, 187, 191, 202, 213, 220, 228, 231, 237, 261, 269, 276, 535, 537, 614, 616, 621, 624; ζ = 1/4*: 134, 154, 159, 167, 170, 172, 180, 198, 200, 206, 209, 223, 236, 245, 249, 249, 254, 268, 529, 529, 613, 615, 619, 621; ζ = 1/3*: 155, 157 (×2), 161, 176 (×2), 194, 199 (×2), 215, 219 (×2), 240, 244 (×2), 255, 256 (×2), 527, 527, 613 (×2), 619 (×2); ζ = 1/2: 143, 152, 159, 161, 164, 170, 177, 198, 205, 209, 211, 226, 231, 231, 239, 262, 265, 266, 529, 529, 612, 615, 619, 622.", "Along (0, 0, ζ), ζ = 0: as above; ζ = 1/8*: 17 (×2), 23, 108 (×2), 141 (×2), 144, 195 (×2), 198, 209 (×2), 235 (×2), 259, 281, 294, 547, 550, 618 (×2), 627 (×2); ζ = 1/4*: 33 (×2), 45, 95 (×2), 129, 150 (×2), 187 (×2), 210, 215 (×2), 233 (×2), 254, 281, 291, 547, 549, 619 (×2), 625 (×2); ζ = 3/8*: 49 (×2), 68, 81 (×2), 110, 160 (×2), 179 (×2), 221 (×2), 223, 230 (×2), 246, 282, 287, 547, 548, 620 (×2), 624 (×2); ζ = 1/2: 66 (×4), 89 (×2), 170 (×4), 226 (×4), 236 (×2), 284 (×2), 548 (×2), 622 (×4)."]}, "run_times": {"this_calculation": ["PBEsol single point, 3 runs (8 atoms): from 2 s (98 k-points) to 15 s (1,536 k-points) on 4 vCPUs (Intel Xeon), summing to 22 s.", "PBEsol single point, 17 runs: from 15 s (8 atoms, 1,536 k-points) to 78 s (16 atoms, 768 k-points) on 16 vCPUs, summing to 11 min.", "PBEsol relaxation, 2 runs (8 atoms): 23 s (1,125 k-points, 4 steps) and 31 s (484 k-points, 6 steps) on 4 vCPUs.", "phonopy, phonon spectrum and thermal properties from given force constants (8 atoms): 2 s on 4 vCPUs (AMD EPYC).", "phonopy, phonon dispersion from given force constants (8 atoms): 1 s on 4 vCPUs (AMD EPYC).", "Together these used 3.1 vCPU-hours."]}}